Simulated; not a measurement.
{"formula": "TbB4", "space_group": "P4/mbm", "property": "relaxed structure and ground state", "method": {"name": "BEEF-vdW", "program": "VASP 6.6.1", "in_general": "The crystal is relaxed with density functional theory in VASP, a plane-wave PAW code, using BEEF-vdW, a nonlocal van der Waals functional that was trained on molecules, solids and surfaces, with spin. DFT starts from a learned potential's guess (PET-MAD or PET-OMat) where that lies near the starting structure, and from the starting structure too where the guess goes far. A few collinear magnetic orders are tried wherever a moment survives, and the relaxation keeps the starting symmetry unless such an order lowers it. All this is at 0 K, for perfectly ordered crystals, without zero-point energy, spin–orbit coupling or a Hubbard U. VASP gives the energies, forces and stresses, and our own optimiser moves the atoms and the cell, with the stress corrected for the finite cutoff.", "caveats": ["Holding 4f in the core can leave false steps in formation energy against La and Lu, which keep it in the valence. We haven't measured them in BEEF-vdW. A frozen 4f shell overstates the lanthanides' contraction. In our r²SCAN tests against measured cells, insulators' volumes were typically 2% too large with Pr or Nd and 1 to 2% too small with Dy to Tm, against 0.5% too large with Y, La or Lu.", "Our PAW files hold the 4f electrons of Tb in the core, as those of a trivalent ion, so its 4f moments and levels are left out unless a method treats that shell by name."]}, "notes": ["Tb is calculated as trivalent, with its 4f electrons held in the core, so their moment and levels are left out.", "Holding 4f in the core can leave false steps in formation energy against La and Lu, which keep it in the valence. We haven't measured them in BEEF-vdW. A frozen 4f shell overstates the lanthanides' contraction. In our r²SCAN tests against measured cells, insulators' volumes were typically 2% too large with Pr or Nd and 1 to 2% too small with Dy to Tm, against 0.5% too large with Y, La or Lu."], "values": {"volume_Å3_per_atom": 10.2, "density_g_per_cm3": 6.58, "formation_energy_eV_per_atom": -0.602, "band_gap_eV": 0.0, "magnetic_order_without_4f_moments": "none"}, "structure": {"cell": {"a": 7.113, "c": 4.031}, "sites": [["Tb", "4g", 0.1821, 0.6821, 0], ["B", "4e", 0, 0, 0.203], ["B", "4h", 0.4129, 0.9129, 0.5], ["B", "8j", 0.0388, 0.1762, 0.5]], "relaxed_in": "BEEF-vdW", "starting_structure": "a measured one from the Crystallography Open Database", "before_relaxation": {"space_group": "P4/mbm", "cell": {"a": 7.12, "c": 4.031}, "sites": [["Tb", "4g", 0.183, 0.683, 0], ["B", "4e", 0, 0, 0.207], ["B", "4h", 0.418, 0.918, 0.5], ["B", "8j", 0.044, 0.176, 0.5]]}}, "measured": ["Measured at an unlisted temperature: a = 7.120 Å and c = 4.031 Å (Elf et al., Solid State Communications, 1981; COD 1511519). The relaxed volume is 0.2% smaller. In the measured cell, the relaxed fractional coordinates put every atom within 0.06 Å of its measured place."], "notes_on_the_results": {"notes": ["Relaxed TbB₄: space group P4/mbm, 20 atoms in the primitive cell, 10.20 Å³ per atom, 6.58 g/cm³", "Neighbours: Tb has 18 B at 2.73 to 3.07 Å and 5 Tb (1 at 3.66 and 4 at 3.68 Å). B1 has 5 B (1 at 1.64 and 4 at 1.76 Å) and 4 Tb at 2.73 Å. B2 has 3 B (2 at 1.72 and 1 at 1.75 Å) and 6 Tb (4 at 2.86 and 2 at 3.07 Å). B3 has 5 B (1 at 1.72, 2 at 1.76 and 2 at 1.81 Å) and 4 Tb (2 at 2.75 and 2 at 2.83 Å).", "Formation energy: −0.602 eV per atom, from hcp Tb (space group P6_3/mmc) and α-rhombohedral B (space group R-3m).", "Magnetism: no moments survive from a start with parallel spins. Tb's 4f moment is left out, since its 4f electrons are held in the core.", "Band gap (BEEF-vdW): none, so it is a metal. Its electrons could fill whole bands, but these overlap the next by at least 0.83 eV. The density of states at the Fermi level, averaged over about 0.1 eV, is 0.11 per eV per atom."]}, "run_times": {"this_calculation": ["VASP, BEEF-vdW single point, 2 runs (20 atoms): 34 s (24 k-points, spin-polarised, light settings) and 58 s (216 k-points) on 32 vCPUs (AMD EPYC).", "The learned potential PET-OMat, finite-difference Hessian to precondition DFT's relaxation, 2 runs (20 atoms): 13 to 15 s each on 4 vCPUs (AMD EPYC).", "VASP, BEEF-vdW relaxation, 2 runs (20 atoms, 3 steps): 96 s (90 k-points) and 2.8 min (216 k-points) on 32 vCPUs (AMD EPYC).", "VASP, BEEF-vdW single point with band energies (20 atoms, 216 k-points, bands at 69 k-points): 1.8 min on 32 vCPUs (AMD EPYC).", "Together these used 4.1 vCPU-hours."]}}